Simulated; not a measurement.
{"formula": "Cm(CN2)F", "space_group": "Cmcm", "property": "band gap", "method": {"name": "HSE06, without phonons or spin–orbit coupling, but for the values that name the coupling", "program": "dft", "known_error": "We have no test on such magnets, and in our tests on four magnetic dioxides of actinides HSE06 missed the measured gap by 0.3 eV on average."}, "notes": ["Whether the gap is direct is judged in the zone of the magnetic cell, which is twice as large as the crystal's primitive cell and folds its bands.", "That is with the moments along c, and is only an estimate, since a magnet's band edges may be other states in the two methods.", "The remaining notes are on the crystal's structure and ground state.", "Nearly all the compounds of Cm from which the hull is built are copies of like elements' compounds, so a missing competing phase is likelier than usual.", "r²SCAN can choose the wrong magnetic order, or give one to a crystal that really has none."], "values": {"band_gap_eV": 4.1, "gap_type": "direct", "least_direct_gap_eV": 4.1, "band_gap_with_spin_orbit_eV": 4.05}, "structure": {"cell": {"a": 3.696, "b": 8.777, "c": 7.62}, "sites": [["Cm", "4c", 0, 0.275, 0.25], ["C", "4a", 0, 0, 0], ["N", "8f", 0, 0.1314, 0.5525], ["F", "4c", 0, 0.5882, 0.25]], "relaxed_in": "r²SCAN", "starting_structure": "a guess, made by putting other elements into another crystal's structure, with its cell estimated from like compounds, by learned potentials and a fit to DFT's volumes"}, "ground_state": {"method": "r²SCAN", "program": "dft", "energy_above_hull_meV_per_atom": 0, "band_gap_eV": 3.16, "band_gap_with_spin_orbit_eV": 3.11, "magnetic_order": "antiferromagnetic"}, "notes_on_the_results": {"notes": ["The gap with spin–orbit coupling is HSE06's, less the 0.05 eV that the coupling takes from the gap in r²SCAN on this structure."]}, "run_times": {"this_property": ["HSE06 single point with band energies (20 atoms, 24 k-points, bands at 4 k-points, spin-polarised): 4.9 min on 16 vCPUs (Intel Xeon)."]}}